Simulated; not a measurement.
{"formula": "Y3ScO6", "space_group": "Ia-3", "property": "refractive index and optical absorption", "method": {"name": "r²SCAN by independent particles, moved to HSE06's gap, without excitons, local fields, phonons or spin–orbit coupling", "program": "dft", "known_error": "In our tests on 54 crystals with direct gaps over 1.2 eV, it missed the refractive index measured below the gap by 3% on average, while Abbe numbers were about a quarter too high, and absorption near the edge was often only half the measured."}, "notes": ["The remaining notes are on the crystal's structure and ground state.", "The gap in r²SCAN is typically 20 to 30% too narrow, by our tests."], "caution": "The crystal's structure or ground state is in some doubt; see the notes after the results.", "values": {"refractive_index_at_long_wavelengths": 1.92, "electronic_permittivity": 3.67, "refractive_index_at_589_nm": 1.95, "abbe_number": 41, "onset_of_direct_absorption_at_1_per_μm_eV": 5.42, "onset_above_band_gap_eV": 0.05, "onset_of_direct_absorption_at_10_per_μm_eV": 6.18, "direct_absorption_at_589_nm_per_μm": 0, "efficiency_of_an_ideal_solar_cell_0.5_μm_thick_by_direct_absorption_percent": 0.0}, "structure": {"cell": {"a": 10.421}, "sites": [["Y", "24d", 0.2856, 0, 0.25], ["Sc", "8a", 0, 0, 0], ["O", "48e", 0.0921, 0.1357, 0.6277]], "relaxed_in": "r²SCAN", "starting_structure": "an ordered model of a disordered alloy, made by putting other elements into a structure from the Materials Project or the Crystallography Open Database and relaxing it with the learned potential PET-OMat"}, "ground_state": {"method": "r²SCAN", "program": "dft", "energy_above_hull_meV_per_atom": 29, "magnetic_order": "none"}, "notes_on_the_results": {"notes": ["Every transition is moved up by 1.03 eV, which makes the least direct gap 5.37 eV, as in HSE06. That is also its band gap.", "The transition across r²SCAN's least direct gap, at Γ, is allowed: its Kane energy 2|p|²/m is 1.36 eV, as a mean over polarisations. That is summed over the 3 transitions within about 0.03 eV of the lowest.", "Up to 12 eV, the mean ε₂, smoothed, has peaks of 4.2 at 7.3 eV and 5.8 at 11.0 eV.", "The onsets share the error of HSE06's gap. In our tests on crystals other than halides to which it gave 4 to 6 eV, HSE06 missed 14 measured band gaps by 0.4 eV on average, nearly always too narrow, and 28 edges of absorption by as much, either way.", "The remaining notes are on the crystal's structure and ground state.", "The crystal lies 29 meV per atom above another structure of this formula, one built by analogy with a form of Ho₃ScO₆, in space group R-3."]}, "run_times": {"this_property": ["HSE06 single point with band energies (40 atoms, 2×2×2 k-mesh, bands at 2 k-points): 37 s on 16 vCPUs (AMD EPYC).", "r²SCAN single point with independent-particle optics (40 atoms, 3×3×3 k-mesh, 201 empty bands): 2.9 min on 16 vCPUs (Intel Xeon).", "r²SCAN single point with independent-particle optics (40 atoms, 3×3×3 k-mesh, 1 k-point for the optics, 149 empty bands): 30 s on 4 vCPUs (AMD EPYC).", "Together these used 59 vCPU-minutes."]}}